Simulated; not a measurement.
{"series": "recombinative desorption, as the reaction changes (crystal: Ge; face: (001)-2×1; cover of the other sites: none; site: facing atoms of two dimer rows)", "what_changes": "the reaction", "about": "These values are gathered from the members' own records, and the series may have further members that aren't given here. A pair of members is compared in the methods that have both. The methods disagree on it if two put it in opposite orders, each by more than any stated margin, and it's otherwise too close to tell if one is within that margin. Signs are counted likewise. A percentage is null where the mean size is within the margin. Agreement between methods doesn't show that they're right.", "quantities": [{"quantity": "the barrier from the lowest earlier minimum on the surface to the saddle, in eV", "methods_and_checks": ["Plane-wave PAW DFT on slabs in the DFT code, with no zero-point terms. A learned potential proposed the structures, r²SCAN+rVV10 converged them, and any other method is a single point on those. This sort of step missed our check against measurements. Against 6 measured barriers to the desorption of H₂ from Si, Ge and diamond, and of HCl and HBr from Ge, with zero-point terms added and the lowest of our mechanisms for each, r²SCAN+rVV10 was off by 0.33 eV on average (15% of their mean size), and too high in 4. On the same structures the error was 0.34 eV (15%) in HSE06-D3(BJ), 0.43 eV (19%) in rev-vdW-DF2, 0.49 eV (21%) in RPBE. Of 8 differences over 0.3 eV between those cases, r²SCAN+rVV10 had the right sign in 8, and was off by 0.63 eV (39%) on average. Most of the references rest on desorption peaks with an assumed prefactor, and are uncertain by about 15%. The largest misses, on diamond, are each for one mechanism. RPBE has no dispersion term, so can put a state that dispersion binds, as it does a large adsorbed molecule, far too high. The methods' agreement is therefore also counted without it."], "members": [{"member": "Br* + H* → HBr(g), at facing atoms of two dimer rows (Ge–Br and Ge–H)", "note": "The path rises with no saddle."}, {"member": "CH₃* + H* → CH₄(g), at facing atoms of two dimer rows (Ge–CH₃ and Ge–H)", "r²SCAN+rVV10": 1.98, "HSE06-D3(BJ)": 2.07, "rev-vdW-DF2": 1.72, "RPBE": 1.91}, {"member": "Cl* + H* → HCl(g), at facing atoms of two dimer rows (Ge–Cl and Ge–H)", "r²SCAN+rVV10": 1.38, "HSE06-D3(BJ)": 1.37, "rev-vdW-DF2": 1.11, "RPBE": 1.18}, {"member": "F* + H* → HF(g), at facing atoms of two dimer rows (Ge–F and Ge–H)", "r²SCAN+rVV10": 1.79, "HSE06-D3(BJ)": 1.82, "rev-vdW-DF2": 1.44, "RPBE": 1.52}, {"member": "H* + H* → H₂(g), at facing atoms of two dimer rows (Ge–H and Ge–H)", "r²SCAN+rVV10": 1.86, "HSE06-D3(BJ)": 1.9, "rev-vdW-DF2": 1.49, "RPBE": 1.56}, {"member": "I* + H* → HI(g), at facing atoms of two dimer rows (Ge–I and Ge–H)", "note": "The path rises with no saddle."}], "agreement": {"margin": 0.03, "all methods but RPBE": {"on_each_member's_sign": {"agree": 4, "disagree": 0}, "on_each_pair's_order": {"agree": 6, "disagree": 0}}, "all methods": {"on_each_member's_sign": {"agree": 4, "disagree": 0}, "on_each_pair's_order": {"agree": 6, "disagree": 0}}, "HSE06-D3(BJ) against r²SCAN+rVV10": {"on_each_member's_sign": {"agree": 4, "disagree": 0}, "on_each_pair's_order": {"agree": 6, "disagree": 0}, "mean_difference": 0.0375, "mean_absolute_difference_as_percent_of_the_mean_size": 2.4, "mean_absolute_difference_in_changes_between_members_as_percent_of_their_mean_size": 16.6}, "rev-vdW-DF2 against r²SCAN+rVV10": {"on_each_member's_sign": {"agree": 4, "disagree": 0}, "on_each_pair's_order": {"agree": 6, "disagree": 0}, "mean_difference": -0.312, "mean_absolute_difference_as_percent_of_the_mean_size": 17.8, "mean_absolute_difference_in_changes_between_members_as_percent_of_their_mean_size": 21.9}, "RPBE against r²SCAN+rVV10": {"on_each_member's_sign": {"agree": 4, "disagree": 0}, "on_each_pair's_order": {"agree": 6, "disagree": 0}, "mean_difference": -0.21, "mean_absolute_difference_as_percent_of_the_mean_size": 12.0, "mean_absolute_difference_in_changes_between_members_as_percent_of_their_mean_size": 40.6}}}, {"quantity": "the largest rise on the whole way from the reactants to the products, any desorption included, in eV", "methods_and_checks": ["Plane-wave PAW DFT on slabs in the DFT code, with no zero-point terms. A learned potential proposed the structures, r²SCAN+rVV10 converged them, and any other method is a single point on those. This sort of step missed our check against measurements. Against 6 measured barriers to the desorption of H₂ from Si, Ge and diamond, and of HCl and HBr from Ge, with zero-point terms added and the lowest of our mechanisms for each, r²SCAN+rVV10 was off by 0.33 eV on average (15% of their mean size), and too high in 4. On the same structures the error was 0.34 eV (15%) in HSE06-D3(BJ), 0.43 eV (19%) in rev-vdW-DF2, 0.49 eV (21%) in RPBE. Of 8 differences over 0.3 eV between those cases, r²SCAN+rVV10 had the right sign in 8, and was off by 0.63 eV (39%) on average. Most of the references rest on desorption peaks with an assumed prefactor, and are uncertain by about 15%. The largest misses, on diamond, are each for one mechanism. RPBE has no dispersion term, so can put a state that dispersion binds, as it does a large adsorbed molecule, far too high. The methods' agreement is therefore also counted without it."], "members": [{"member": "Br* + H* → HBr(g), at facing atoms of two dimer rows (Ge–Br and Ge–H)", "note": "No saddle was found.", "r²SCAN+rVV10": 1.83, "HSE06-D3(BJ)": 1.79, "rev-vdW-DF2": 1.51, "RPBE": 1.15}, {"member": "CH₃* + H* → CH₄(g), at facing atoms of two dimer rows (Ge–CH₃ and Ge–H)", "r²SCAN+rVV10": 1.98, "HSE06-D3(BJ)": 2.07, "rev-vdW-DF2": 1.72, "RPBE": 1.91}, {"member": "Cl* + H* → HCl(g), at facing atoms of two dimer rows (Ge–Cl and Ge–H)", "r²SCAN+rVV10": 1.64, "HSE06-D3(BJ)": 1.55, "rev-vdW-DF2": 1.33, "RPBE": 1.18}, {"member": "F* + H* → HF(g), at facing atoms of two dimer rows (Ge–F and Ge–H)", "r²SCAN+rVV10": 1.79, "HSE06-D3(BJ)": 1.82, "rev-vdW-DF2": 1.44, "RPBE": 1.52}, {"member": "H* + H* → H₂(g), at facing atoms of two dimer rows (Ge–H and Ge–H)", "r²SCAN+rVV10": 1.86, "HSE06-D3(BJ)": 1.9, "rev-vdW-DF2": 1.49, "RPBE": 1.56}, {"member": "I* + H* → HI(g), at facing atoms of two dimer rows (Ge–I and Ge–H)", "note": "No saddle was found.", "r²SCAN+rVV10": 1.97, "HSE06-D3(BJ)": 2.0, "rev-vdW-DF2": 1.65, "RPBE": 1.24}], "agreement": {"margin": 0.03, "all methods but RPBE": {"on_each_member's_sign": {"agree": 6, "disagree": 0}, "on_each_pair's_order": {"agree": 12, "disagree": 0, "too_close_to_tell": 3}}, "all methods": {"on_each_member's_sign": {"agree": 6, "disagree": 0}, "on_each_pair's_order": {"agree": 9, "disagree": 3, "too_close_to_tell": 3}}, "HSE06-D3(BJ) against r²SCAN+rVV10": {"on_each_member's_sign": {"agree": 6, "disagree": 0}, "on_each_pair's_order": {"agree": 12, "disagree": 0, "too_close_to_tell": 3}, "mean_difference": 0.01, "mean_absolute_difference_as_percent_of_the_mean_size": 2.9, "mean_absolute_difference_in_changes_between_members_as_percent_of_their_mean_size": 50.2}, "rev-vdW-DF2 against r²SCAN+rVV10": {"on_each_member's_sign": {"agree": 6, "disagree": 0}, "on_each_pair's_order": {"agree": 13, "disagree": 0, "too_close_to_tell": 2}, "mean_difference": -0.322, "mean_absolute_difference_as_percent_of_the_mean_size": 17.4, "mean_absolute_difference_in_changes_between_members_as_percent_of_their_mean_size": 29.5}, "RPBE against r²SCAN+rVV10": {"on_each_member's_sign": {"agree": 6, "disagree": 0}, "on_each_pair's_order": {"agree": 9, "disagree": 3, "too_close_to_tell": 3}, "mean_difference": -0.418, "mean_absolute_difference_as_percent_of_the_mean_size": 22.7, "mean_absolute_difference_in_changes_between_members_as_percent_of_their_mean_size": 206.6}}}, {"quantity": "the reaction energy, in eV", "methods_and_checks": ["Plane-wave PAW DFT on slabs in the DFT code, with no zero-point terms. A learned potential proposed the structures, r²SCAN+rVV10 converged them, and any other method is a single point on those. This sort of step missed our check against measurements. Against 6 measured barriers to the desorption of H₂ from Si, Ge and diamond, and of HCl and HBr from Ge, with zero-point terms added and the lowest of our mechanisms for each, r²SCAN+rVV10 was off by 0.33 eV on average (15% of their mean size), and too high in 4. On the same structures the error was 0.34 eV (15%) in HSE06-D3(BJ), 0.43 eV (19%) in rev-vdW-DF2, 0.49 eV (21%) in RPBE. Of 8 differences over 0.3 eV between those cases, r²SCAN+rVV10 had the right sign in 8, and was off by 0.63 eV (39%) on average. Most of the references rest on desorption peaks with an assumed prefactor, and are uncertain by about 15%. The largest misses, on diamond, are each for one mechanism. RPBE has no dispersion term, so can put a state that dispersion binds, as it does a large adsorbed molecule, far too high. The methods' agreement is therefore also counted without it."], "members": [{"member": "Br* + H* → HBr(g), at facing atoms of two dimer rows (Ge–Br and Ge–H)", "r²SCAN+rVV10": 1.83, "HSE06-D3(BJ)": 1.79, "rev-vdW-DF2": 1.51, "RPBE": 1.15}, {"member": "CH₃* + H* → CH₄(g), at facing atoms of two dimer rows (Ge–CH₃ and Ge–H)", "r²SCAN+rVV10": 0.52, "HSE06-D3(BJ)": 0.44, "rev-vdW-DF2": 0.2, "RPBE": -0.13}, {"member": "Cl* + H* → HCl(g), at facing atoms of two dimer rows (Ge–Cl and Ge–H)", "r²SCAN+rVV10": 1.64, "HSE06-D3(BJ)": 1.55, "rev-vdW-DF2": 1.33, "RPBE": 0.99}, {"member": "F* + H* → HF(g), at facing atoms of two dimer rows (Ge–F and Ge–H)", "r²SCAN+rVV10": 1.32, "HSE06-D3(BJ)": 1.08, "rev-vdW-DF2": 0.98, "RPBE": 0.74}, {"member": "H* + H* → H₂(g), at facing atoms of two dimer rows (Ge–H and Ge–H)", "r²SCAN+rVV10": 0.84, "HSE06-D3(BJ)": 0.77, "rev-vdW-DF2": 0.48, "RPBE": 0.32}, {"member": "I* + H* → HI(g), at facing atoms of two dimer rows (Ge–I and Ge–H)", "r²SCAN+rVV10": 1.97, "HSE06-D3(BJ)": 2.0, "rev-vdW-DF2": 1.65, "RPBE": 1.24}], "agreement": {"margin": 0.03, "all methods but RPBE": {"on_each_member's_sign": {"agree": 6, "disagree": 0}, "on_each_pair's_order": {"agree": 15, "disagree": 0}}, "all methods": {"on_each_member's_sign": {"agree": 5, "disagree": 1}, "on_each_pair's_order": {"agree": 15, "disagree": 0}}, "HSE06-D3(BJ) against r²SCAN+rVV10": {"on_each_member's_sign": {"agree": 6, "disagree": 0}, "on_each_pair's_order": {"agree": 15, "disagree": 0}, "mean_difference": -0.0817, "mean_absolute_difference_as_percent_of_the_mean_size": 6.8, "mean_absolute_difference_in_changes_between_members_as_percent_of_their_mean_size": 14.3}, "rev-vdW-DF2 against r²SCAN+rVV10": {"on_each_member's_sign": {"agree": 6, "disagree": 0}, "on_each_pair's_order": {"agree": 15, "disagree": 0}, "mean_difference": -0.328, "mean_absolute_difference_as_percent_of_the_mean_size": 24.3, "mean_absolute_difference_in_changes_between_members_as_percent_of_their_mean_size": 2.9}, "RPBE against r²SCAN+rVV10": {"on_each_member's_sign": {"agree": 5, "disagree": 1}, "on_each_pair's_order": {"agree": 15, "disagree": 0}, "mean_difference": -0.635, "mean_absolute_difference_as_percent_of_the_mean_size": 46.9, "mean_absolute_difference_in_changes_between_members_as_percent_of_their_mean_size": 12.8}}}]}